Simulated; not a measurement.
{"film": "amorphous In–Ga–Zn oxide (In:Ga:Zn = 1:4:1)", "defect": "an oxygen vacancy", "method": "Plane-wave PAW DFT in VASP 6.6.1, with the potentials In_d, Ga_d_GW, Zn, O and H, at 450 eV, in a periodic amorphous cell of about 72 metal atoms, made self-consistent at the one k-point (¼, ¼, ¼). Each run begins with a rough one in PBEsol, which in a charged cell gives a BRMIX warning, as it starts from neutral atoms. Every run is a single point at a structure that r²SCAN relaxed in our DFT code, in a cell that a learned potential had quenched. A defect's structure is a minimum from a search about one site. It needn't be the lowest there, nor its charge the stable one. The cell has one defect for about 100 O, and a uniform background cancels any charge. Its O are matched to the perfect film's by the least movement, which also names any vacant site, and a distance from the defect is from the nearest of that site and its H. The O K edge is the absorption of X-rays by one O's 1s electron, in the dipole approximation, as the mean of three polarisations. The cell is made self-consistent, without spin, with a whole 1s electron or half of one taken from that O and from the cell, in the meta-GGA r²SCAN or LAK. With that density held, the empty levels are found at four special k-points. A line's energy is its level, plus the cost in total energy of the whole hole in the same functional, plus one constant for each method, which puts crystalline ZnO's highest peak at 537.6 eV, the median of seven published spectra, which span 1.1 eV. Lines are Gaussians, 1 eV wide at half height, and there are no vibrations or excitations of a second electron. Everything is for 528 to 548 eV. The edge is where the cross-section first reaches 0.25 Mb, the mean energy is weighted by it, and a peak is a maximum that stands out by 3% of the highest. An initial-state shift is the depth of r²SCAN's 1s level with no hole, less the mean in the perfect cell. For that, the levels of the half of the atoms that lie furthest from the defect are aligned with the perfect cell's. The O is the hydroxyl's, or at a vacancy the one within 4 Å whose level the vacancy changes most, up or down. It's compared with the O at the same site of the perfect film. A film's spectrum would be the mean over all its O. In, Ga and Zn count as bonded to O within 2.65, 2.35 and 2.5 Å, and to H within 2.45, 2.2 and 2.25, and H to O within 1.3. Sites with no such form, which can be most of them, give no value. Two sites that lead to one form count once, and a quantity is over those that have it in all its methods.", "film's_making": "The film is modelled by 8 cubic, periodic and stoichiometric cells of 174 atoms, with no surface and no hydrogen of their own. A learned potential cooled each from a melt, at 10 K/ps from 1,900 to 700 K, at no pressure. r²SCAN relaxed the cells to zero pressure, though a cube keeps a shear stress of about 1 GPa, and aged them: it put a vacancy (neutral, and +2) or a proton at each O, or a hydride beside each metal atom, relaxed, undid that and relaxed again, and kept any form that was over 0.04 eV lower with no O–O or metal–metal bond. A wider search can still find lower ones. A sputtered or ALD film isn't made so, and its structure may differ.", "known_errors": "At three sites in r²SCAN with a whole hole, a 3×3×3 mesh in place of the four k-points changed the cross-section by 1% on average, and moved the edge and peaks by at most 0.1 eV, though a faint peak can come or go. No larger cell was tried, and no second code has repeated a spectrum.", "lab_check": "Six measured peaks of crystalline β-Ga₂O₃, In₂O₃ and Mg(OH)₂ were compared with our nearest ones. On the scale that we had fixed beforehand, from the highest peaks of ZnO and MgO, r²SCAN's with a whole hole were 1.0 eV off on average, or 30% of the peaks' spacing, which misses our bar of 15%. That matched different peaks of MgO, so after seeing the spectra we set the scale here on ZnO alone. On it the miss is 0.5 eV (15%) with a whole hole in either functional, which is no fresh test. Half a hole does as well on the oxides, but gives no separate first peak in the hydroxide. The heights weren't checked, and we found no measured spectrum of a film like these or of a defect.", "summary_of": "O K edges", "density_g/cm³": 5.53, "cells": 8, "the change from the perfect film in the edge of the most changed O within 4 Å at charge +2, in eV": {"values": 34, "how_many_of_those_are_of_a_form_that": {"leaves a lasting rearrangement of the film": 18, "lies over another that a wider search found at its site": 3}, "mean": {"r²SCAN, whole hole": -0.17, "r²SCAN, half a hole": -0.2, "LAK, whole hole": -0.21}, "standard_deviation": {"r²SCAN, whole hole": 0.48, "r²SCAN, half a hole": 0.48, "LAK, whole hole": 0.49}, "least": {"r²SCAN, whole hole": -1.35, "LAK, whole hole": -1.46}, "most": {"r²SCAN, whole hole": 0.57, "r²SCAN, half a hole": 0.49, "LAK, whole hole": 0.51}, "mean_by_the_atom's_neighbours,_or_for_a_hydroxyl's_H_by_its_O's": {"Ga2Zn (4 values)": {"r²SCAN, whole hole": -0.46, "r²SCAN, half a hole": -0.42, "LAK, whole hole": -0.55}, "Ga3 (11 values)": {"r²SCAN, whole hole": 0.05, "r²SCAN, half a hole": 0.0, "LAK, whole hole": 0.01}, "GaZn2 (3 values)": {"r²SCAN, whole hole": -0.22, "r²SCAN, half a hole": -0.18, "LAK, whole hole": -0.24}, "In2Ga2 (3 values)": {"r²SCAN, whole hole": -0.44, "r²SCAN, half a hole": -0.52, "LAK, whole hole": -0.53}, "InGa2 (5 values)": {"r²SCAN, whole hole": -0.24, "r²SCAN, half a hole": -0.29, "LAK, whole hole": -0.3}, "InGaZn (3 values)": {"r²SCAN, whole hole": -0.27, "r²SCAN, half a hole": -0.2, "LAK, whole hole": -0.22}}}, "the change from the perfect film in the edge of the most changed O within 4 Å at charge 0, in eV": {"values": 32, "how_many_of_those_are_of_a_form_that": {"leaves a lasting rearrangement of the film": 6, "is shallow in r²SCAN, and may ionise in a larger cell": 1}, "mean": {"r²SCAN, whole hole": -0.29, "r²SCAN, half a hole": -0.37, "LAK, whole hole": -0.28}, "standard_deviation": {"r²SCAN, whole hole": 0.38, "r²SCAN, half a hole": 0.4, "LAK, whole hole": 0.39}, "least": {"r²SCAN, whole hole": -1.13, "r²SCAN, half a hole": -1.37, "LAK, whole hole": -1.14}, "most": {"r²SCAN, whole hole": 0.78, "r²SCAN, half a hole": 0.64, "LAK, whole hole": 0.9}, "mean_by_the_atom's_neighbours,_or_for_a_hydroxyl's_H_by_its_O's": {"Ga3 (8 values)": {"r²SCAN, whole hole": -0.16, "r²SCAN, half a hole": -0.21, "LAK, whole hole": -0.17}, "InGa2 (8 values)": {"r²SCAN, whole hole": -0.2, "r²SCAN, half a hole": -0.28, "LAK, whole hole": -0.19}, "InGaZn (3 values)": {"r²SCAN, whole hole": -0.26, "r²SCAN, half a hole": -0.42, "LAK, whole hole": -0.24}}}, "the change from the perfect film in the mean energy of the most changed O within 4 Å at charge +2, in eV": {"values": 34, "how_many_of_those_are_of_a_form_that": {"leaves a lasting rearrangement of the film": 18, "lies over another that a wider search found at its site": 3}, "mean": {"r²SCAN, whole hole": -0.09, "r²SCAN, half a hole": -0.11, "LAK, whole hole": -0.11}, "standard_deviation": {"r²SCAN, whole hole": 0.29, "r²SCAN, half a hole": 0.29, "LAK, whole hole": 0.29}, "least": {"r²SCAN, whole hole": -0.67, "r²SCAN, half a hole": -0.65, "LAK, whole hole": -0.71}, "most": {"r²SCAN, whole hole": 0.98, "r²SCAN, half a hole": 0.93, "LAK, whole hole": 0.99}, "mean_by_the_atom's_neighbours,_or_for_a_hydroxyl's_H_by_its_O's": {"Ga2Zn (4 values)": {"r²SCAN, whole hole": -0.13, "r²SCAN, half a hole": -0.18, "LAK, whole hole": -0.16}, "Ga3 (11 values)": {"r²SCAN, whole hole": -0.13, "r²SCAN, half a hole": -0.12, "LAK, whole hole": -0.15}, "GaZn2 (3 values)": {"r²SCAN, whole hole": 0.11, "r²SCAN, half a hole": 0.07, "LAK, whole hole": 0.08}, "In2Ga2 (3 values)": {"r²SCAN, whole hole": -0.18, "r²SCAN, half a hole": -0.34, "LAK, whole hole": -0.21}, "InGa2 (5 values)": {"r²SCAN, whole hole": 0.18, "r²SCAN, half a hole": 0.16, "LAK, whole hole": 0.19}, "InGaZn (3 values)": {"r²SCAN, whole hole": -0.32, "r²SCAN, half a hole": -0.31, "LAK, whole hole": -0.36}}}, "the change from the perfect film in the mean energy of the most changed O within 4 Å at charge 0, in eV": {"values": 32, "how_many_of_those_are_of_a_form_that": {"leaves a lasting rearrangement of the film": 6, "is shallow in r²SCAN, and may ionise in a larger cell": 1}, "mean": {"r²SCAN, whole hole": -0.05, "r²SCAN, half a hole": -0.13, "LAK, whole hole": -0.05}, "standard_deviation": {"r²SCAN, whole hole": 0.21, "r²SCAN, half a hole": 0.24, "LAK, whole hole": 0.21}, "least": {"r²SCAN, whole hole": -0.64, "r²SCAN, half a hole": -0.69, "LAK, whole hole": -0.62}, "most": {"r²SCAN, whole hole": 0.34, "r²SCAN, half a hole": 0.33, "LAK, whole hole": 0.36}, "mean_by_the_atom's_neighbours,_or_for_a_hydroxyl's_H_by_its_O's": {"Ga3 (8 values)": {"r²SCAN, whole hole": -0.01, "r²SCAN, half a hole": -0.02, "LAK, whole hole": 0.0}, "InGa2 (8 values)": {"r²SCAN, whole hole": -0.19, "r²SCAN, half a hole": -0.29, "LAK, whole hole": -0.19}, "InGaZn (3 values)": {"r²SCAN, whole hole": 0.06, "r²SCAN, half a hole": -0.03, "LAK, whole hole": 0.07}}}, "the edge of the most changed O within 4 Å at charge +2, in eV": {"values": 34, "how_many_of_those_are_of_a_form_that": {"leaves a lasting rearrangement of the film": 18, "lies over another that a wider search found at its site": 3}, "mean": {"r²SCAN, whole hole": 532.22, "r²SCAN, half a hole": 532.26, "LAK, whole hole": 532.13}, "standard_deviation": {"r²SCAN, whole hole": 0.55, "r²SCAN, half a hole": 0.59, "LAK, whole hole": 0.55}, "least": {"r²SCAN, whole hole": 531.31, "r²SCAN, half a hole": 531.34, "LAK, whole hole": 531.13}, "most": {"r²SCAN, whole hole": 533.32, "r²SCAN, half a hole": 533.45, "LAK, whole hole": 533.27}, "mean_by_the_atom's_neighbours,_or_for_a_hydroxyl's_H_by_its_O's": {"Ga2Zn (4 values)": {"r²SCAN, whole hole": 532.15, "r²SCAN, half a hole": 532.29, "LAK, whole hole": 532.01}, "Ga3 (11 values)": {"r²SCAN, whole hole": 532.55, "r²SCAN, half a hole": 532.67, "LAK, whole hole": 532.47}, "GaZn2 (3 values)": {"r²SCAN, whole hole": 531.93, "r²SCAN, half a hole": 532.05, "LAK, whole hole": 531.83}, "In2Ga2 (3 values)": {"r²SCAN, whole hole": 531.99, "r²SCAN, half a hole": 531.89, "LAK, whole hole": 531.88}, "InGa2 (5 values)": {"r²SCAN, whole hole": 531.91, "r²SCAN, half a hole": 531.85, "LAK, whole hole": 531.82}, "InGaZn (3 values)": {"r²SCAN, whole hole": 531.63, "r²SCAN, half a hole": 531.62, "LAK, whole hole": 531.61}}}, "the edge of the most changed O within 4 Å at charge 0, in eV": {"values": 32, "how_many_of_those_are_of_a_form_that": {"leaves a lasting rearrangement of the film": 6, "is shallow in r²SCAN, and may ionise in a larger cell": 1}, "mean": {"r²SCAN, whole hole": 532.13, "r²SCAN, half a hole": 532.08, "LAK, whole hole": 532.07}, "standard_deviation": {"r²SCAN, whole hole": 0.47, "r²SCAN, half a hole": 0.53, "LAK, whole hole": 0.48}, "least": {"r²SCAN, whole hole": 531.32, "r²SCAN, half a hole": 531.16, "LAK, whole hole": 531.3}, "most": {"r²SCAN, whole hole": 533.22, "r²SCAN, half a hole": 533.36, "LAK, whole hole": 533.19}, "mean_by_the_atom's_neighbours,_or_for_a_hydroxyl's_H_by_its_O's": {"Ga3 (8 values)": {"r²SCAN, whole hole": 532.58, "r²SCAN, half a hole": 532.66, "LAK, whole hole": 532.53}, "InGa2 (8 values)": {"r²SCAN, whole hole": 532.09, "r²SCAN, half a hole": 532.01, "LAK, whole hole": 532.04}, "InGaZn (3 values)": {"r²SCAN, whole hole": 531.82, "r²SCAN, half a hole": 531.62, "LAK, whole hole": 531.76}}}, "the mean energy of the most changed O within 4 Å at charge +2, in eV": {"values": 34, "how_many_of_those_are_of_a_form_that": {"leaves a lasting rearrangement of the film": 18, "lies over another that a wider search found at its site": 3}, "mean": {"r²SCAN, whole hole": 538.65, "r²SCAN, half a hole": 539.0, "LAK, whole hole": 538.61}, "standard_deviation": {"r²SCAN, whole hole": 0.3, "r²SCAN, half a hole": 0.35, "LAK, whole hole": 0.3}, "least": {"r²SCAN, whole hole": 538.03, "r²SCAN, half a hole": 538.14, "LAK, whole hole": 537.96}, "most": {"r²SCAN, whole hole": 539.22, "r²SCAN, half a hole": 539.62, "LAK, whole hole": 539.21}, "mean_by_the_atom's_neighbours,_or_for_a_hydroxyl's_H_by_its_O's": {"Ga2Zn (4 values)": {"r²SCAN, whole hole": 538.74, "r²SCAN, half a hole": 539.1, "LAK, whole hole": 538.67}, "Ga3 (11 values)": {"r²SCAN, whole hole": 538.78, "r²SCAN, half a hole": 539.2, "LAK, whole hole": 538.75}, "GaZn2 (3 values)": {"r²SCAN, whole hole": 538.68, "r²SCAN, half a hole": 539.01, "LAK, whole hole": 538.6}, "In2Ga2 (3 values)": {"r²SCAN, whole hole": 538.51, "r²SCAN, half a hole": 538.74, "LAK, whole hole": 538.48}, "InGa2 (5 values)": {"r²SCAN, whole hole": 538.62, "r²SCAN, half a hole": 538.94, "LAK, whole hole": 538.6}, "InGaZn (3 values)": {"r²SCAN, whole hole": 538.48, "r²SCAN, half a hole": 538.75, "LAK, whole hole": 538.39}}}, "the mean energy of the most changed O within 4 Å at charge 0, in eV": {"values": 32, "how_many_of_those_are_of_a_form_that": {"leaves a lasting rearrangement of the film": 6, "is shallow in r²SCAN, and may ionise in a larger cell": 1}, "mean": {"r²SCAN, whole hole": 538.7, "r²SCAN, half a hole": 538.98, "LAK, whole hole": 538.68}, "standard_deviation": {"r²SCAN, whole hole": 0.28, "r²SCAN, half a hole": 0.31, "LAK, whole hole": 0.29}, "least": {"r²SCAN, whole hole": 538.32, "r²SCAN, half a hole": 538.6, "LAK, whole hole": 538.32}, "most": {"r²SCAN, whole hole": 539.63, "r²SCAN, half a hole": 540.02, "LAK, whole hole": 539.66}, "mean_by_the_atom's_neighbours,_or_for_a_hydroxyl's_H_by_its_O's": {"Ga3 (8 values)": {"r²SCAN, whole hole": 538.8, "r²SCAN, half a hole": 539.21, "LAK, whole hole": 538.79}, "InGa2 (8 values)": {"r²SCAN, whole hole": 538.61, "r²SCAN, half a hole": 538.88, "LAK, whole hole": 538.58}, "InGaZn (3 values)": {"r²SCAN, whole hole": 538.73, "r²SCAN, half a hole": 538.94, "LAK, whole hole": 538.69}}}}